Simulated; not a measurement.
{"formula": "K2PdH4", "space_group": "I4/mmm", "property": "effective masses", "method": {"name": "r²SCAN without spin–orbit coupling or phonons, as the bare bands' conductivity masses, averaged over each edge's carriers at 300 K", "program": "The DFT code and BoltzTraP2 26.3.1", "known_error": "We have no test on bands as narrow as its holes', whose masses depend strongly on the functional, and whose real carriers often hop as small polarons, while in our tests the electrons' masses of 12 semiconductors were 8% off HSE06's."}, "notes": ["A carrier's mass is the harmonic mean over directions.", "The distance to the next band is the least at one k-point, among the states within 0.1 eV of the edge.", "Coordinates of k are in the reciprocal axes of the conventional cell.", "The remaining notes are on the crystal's structure and ground state.", "The gap in r²SCAN is typically 20 to 30% too narrow, by our tests."], "structure": {"cell": {"a": 5.833, "c": 7.614}, "sites": [["K", "4d", 0, 0.5, 0.25], ["Pd", "2a", 0, 0, 0], ["H", "8h", 0.1996, 0.1996, 0]], "relaxed_in": "r²SCAN", "starting_structure": "a calculated one from the Materials Project"}, "values": {"electron_mass_mₑ": 0.85, "electron_masses_by_direction_mₑ": {"in the ab plane": 0.67, "along c": 1.8}, "electron_density_of_states_mass_mₑ": 1.0, "effective_density_of_conduction_states_at_300_K_per_cm3": 2.5e+19, "conduction_bottom_at": "zone-boundary point k = (0, 0, 1)", "distance_to_the_next_conduction_band_eV": 1.21, "hole_mass_mₑ": 8.9, "hole_masses_by_direction_mₑ": {"in the ab plane": 18, "along c": 4.5}, "hole_density_of_states_mass_mₑ": 16, "effective_density_of_valence_states_at_300_K_per_cm3": 1.6e+21, "valence_top_at": "zone-boundary point k = (0, 0, 1)", "distance_to_the_next_valence_band_eV": 0.55}, "ground_state": {"method": "r²SCAN", "program": "dft", "energy_above_hull_meV_per_atom": 0, "magnetic_order": "none"}, "run_times": {"this_property": ["r²SCAN single point with band energies, 4 runs (7 atoms, 75 k-points): from 6 s (bands at 46 k-points) to 12 s (bands at 210 k-points) on 4 vCPUs, summing to 33 s.", "r²SCAN single point with band energies, 2 runs (7 atoms, 75 k-points, bands at 320 k-points): 6 to 7 s each on 16 vCPUs (AMD EPYC).", "BoltzTraP2, band interpolation and Boltzmann transport (7 atoms, 2 bands, 392 irreducible k-points): 5 s on 4 vCPUs (AMD EPYC).", "Together these used 6.0 vCPU-minutes."]}}